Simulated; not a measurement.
{"formula": "Ca3MnN3", "space_group": "P6_3/m", "property": "magnetic ground state among collinear orders", "method": {"name": "r²SCAN", "program": "dft", "known_error": "On insulators without a U in our tests, it told rightly whether a magnet has a net moment or is an antiferromagnet in 124 of 135, missed measured ordered moments by 0.4 μB on average, and gave an order to 9 of 22 that really have none. Its competing phases and elements may have used any of our builds. Put on one zero, their energies agreed within 0.13 meV per atom in nine of ten, but about one magnetic run in fifty ended in another state."}, "notes": ["The moments are spins alone, and a site's is that within a sphere whose radius is about 0.4 of its atom's shortest bond."], "caution": "Some of these results are doubtful; see the notes after them.", "structure": {"cell": {"a": 7.161, "c": 5.005}, "sites": [["Ca", "6h", 0.3665, 0.0947, 0.25], ["Mn", "2c", "1/3", "2/3", 0.25], ["N", "6h", 0.1118, 0.7116, 0.25]], "relaxed_in": "r²SCAN", "starting_structure": "a calculated one from the Open Quantum Materials Database"}, "values": {"magnetic_order": "antiferromagnetic", "kind_of_order_is_decided_in_this_method": true, "net_moment_μB_per_formula_unit": 0.0, "site_moments_μB": {"Mn": [1.56, -1.56]}, "list_of_orders": [{"order": "the ground state's order (spins opposed in all of the Mn–Mn pairs at 4.83 Å and none at 7.17 Å)", "energy_meV_per_magnetic_atom": -11.6}, {"order": "spins opposed in 2/3 of the Mn–Mn pairs at 4.83 Å and 2/3 at 7.17 Å", "energy_meV_per_magnetic_atom": -6.7}, {"order": "spins opposed in half of the Mn–Mn pairs at 4.83 Å and 2/3 at 7.17 Å", "energy_meV_per_magnetic_atom": -6.1}, {"order": "spins opposed in half of the Mn–Mn pairs at 4.83 Å and none at 7.17 Å", "energy_meV_per_magnetic_atom": -5.5}, {"order": "parallel spins", "energy_meV_per_magnetic_atom": 0}]}, "ground_state": {"method": "r²SCAN", "program": "dft", "energy_above_hull_meV_per_atom": 24}, "notes_on_the_results": {"notes": ["By their coarse meshes of k-points, the list's energies can be several meV off.", "The crystal lies 24 meV per atom above another structure of this formula, one from the Materials Project in space group Cmcm.", "Spins are opposed in all of the Mn–Mn pairs at 4.83 Å and in none at 5.00 Å. The spins form alternating (001) layers, 2.5 Å apart.", "This is the lowest state found from 12 collinear starts. The list's distances and energies, per Mn, are from rougher runs with fewer k-points, on the structure relaxed from parallel spins. With the two compared states relaxed and with the full k-points, this state lies 13.9 meV per Mn below parallel spins. The list leaves out further states, from −0.8 up.", "Calculated moments can open a gap as narrow as this crystal's in one that is really a metal, as r²SCAN's do in TaSe₂, though a real gap may also be wider."]}}